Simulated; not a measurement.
{"formula": "HfTiIr2", "space_group": "Cmcm", "property": "electric field gradients and quadrupole couplings", "method": {"name": "r²SCAN", "program": "dft", "known_error": "These runs use's own PAW data, which differ from the ground state's."}, "notes": ["The gradients are for atoms at rest. Vzz is the tensor's principal value of largest size. A coupling is the size of eQVzz/h, for the isotope's tabulated quadrupole moment Q (Stone, IAEA, INDC(NDS)-0833, 2021).", "Spin–orbit coupling is left out, which can move the gradients at and beside Hf and Ir. In our tests it moved some heavy elements' by next to nothing, and Bi's in Bi₂Se₃ by over half."], "caution": "Some of these results are doubtful; see the notes after them.", "values": {"sites": {"Hf": {"Vzz_1e21_V_per_m2": -4.39, "asymmetry": 0.78, "isotope": "177Hf", "quadrupole_coupling_size_MHz": 358, "highest_NQR_line_MHz": 71.7}, "Ti": {"Vzz_1e21_V_per_m2": -1.19, "asymmetry": 1.0, "isotope": "49Ti", "quadrupole_coupling_size_MHz": 7.13, "highest_NQR_line_MHz": 1.37}, "Ir": {"Vzz_1e21_V_per_m2": -4.85, "asymmetry": 0.34, "Vzz_axis": "towards a neighbouring Ir", "isotope": "191Ir", "quadrupole_coupling_size_MHz": 95.7, "highest_NQR_line_MHz": 48.8}}}, "structure": {"cell": {"a": 5.94, "b": 9.691, "c": 4.523}, "sites": [["Hf", "4c", 0, 0.1434, 0.25], ["Ti", "4c", 0, 0.6293, 0.25], ["Ir", "8g", 0.2445, 0.3997, 0.25]], "relaxed_in": "r²SCAN", "starting_structure": "a calculated one from the Alexandria database"}, "ground_state": {"method": "r²SCAN", "program": "dft", "energy_above_hull_meV_per_atom": 87, "magnetic_order": "none"}, "notes_on_the_results": {"notes": ["By Löwdin's projections in the DFT code, Ir's d orbitals hold 8.00 electrons, and dxy + dx²−y² − (dxz + dyz)/2 − dz² is +0.09, with z along the axis of Vzz. These counts move charge from anions to cations, so they compare only between sites with like neighbours, and to about 0.03 electron. A positive imbalance makes Vzz more positive, but uneven p orbitals, which aren't counted, often outweigh it.", "The gradient at Ir is less sure than the known error says.", "At Hf and Ti, a coarser mesh of k-points may change the gradient by up to a quarter, or by 0.04 × 10²¹ V/m² where it is small.", "Where the asymmetry is near 1, Vzz's sign and axis say little."]}, "run_times": {"this_property": ["r²SCAN single point with electric field gradients (8 atoms, 3,120 k-points): 1.9 min on 4 vCPUs (Intel Xeon).", "r²SCAN single point with electric field gradients on a coarser k-mesh as a check (8 atoms, 1,512 k-points): 3.0 min on 4 vCPUs (Intel Xeon).", "r²SCAN single point (8 atoms, 756 k-points): 22 s on 4 vCPUs (AMD EPYC).", "Together these used 21 vCPU-minutes."]}}